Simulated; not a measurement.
{"material": "amorphous Ge₀.₉Ti₀.₁O₂ on GaN", "family": "amorphous insulators on GaN and silicon carbide", "design": {"channel": "GaN", "host": "Ge", "guest": "Ti", "share": 0.1, "nitrogen": 0}, "what": "one periodic stack of amorphous Ge₀.₉Ti₀.₁O₂ and GaN(0001), with two interfaces", "formula": "Ga120Ti4Ge36H18N120O89", "method": "Quenched from the melt with the learned potential PET-MAD, and partly relaxed in r²SCAN with the channel's inner planes held. The barriers use this stack's line-up, HSE06 edges for the channel, and dielectric-dependent PBE0 edges for the vibrating glass. The channel is two mirrored halves, whose backs are capped with hydrogen and face each other across a gap.", "check_against_measurements": {"summary": "Barriers for holes were compared with 18 photoemission values from three groups, mostly of simple oxides on GaN. A change of insulator within one group's values was 0.63 eV off, against 1.03 eV for predicting no change, but among the metal oxides alone it was hardly better than predicting no change. Barriers for electrons failed the same check (1.6 eV off, no better than no change), and oxynitrides, the interface's own dipole and the other properties are unchecked.", "properties": {"barrier for holes": {"bar": "missed, with an error in a change of 0.63 eV, where 0.5 was allowed and predicting no change gives 1.03", "least_change_taken_as_resolved": "0.65 eV"}}, "failed": {"barrier for electrons": "an error in a change of 1.63 eV, against a bar of 0.50 and 1.60 for predicting no change"}}, "known_limit": "Against 12 measured cases on GaN and SiC, ten of this method's conduction edges were within about 0.8 eV, as often high as low. MgO's was about 3 eV too low, and that of an oxide of Al and Ti 1.5 eV too high. So a change in the barrier for electrons between insulators was no better than predicting none.", "caveats": ["By our own rule, a cell is partly crystallised if its cations' strongest Bragg peak is over half a perfect crystal's. Glassy ones have 0.15 to 0.4 of it, and some lie between.", "The hybrid's gaps of these glasses can miss those of real films by about 2 eV either way. Silica's is 9.9 eV against a measured 8.9 (Afanas'ev and Stesmans, 2000), and MgO's barriers on GaN are 2.3 eV for holes and 0.1 for electrons, against a measured 1.2 and 2.8 (Supardan and colleagues, 2019)."], "quench_ps": 13.8, "partly_crystallised": false, "strongest_bragg_peak_of_the_cations": 0.19, "barriers_ev": {"electrons": 1.467, "holes": 2.123}, "r2scan_gap_at_one_k_point_ev": 2.333, "largest_force_left_ev_angstrom": 0.137, "structure_from_learned_potential": {"lattice_angstrom": [[9.567, 5.524, 0.0], [-9.567, 5.524, 0.0], [0.0, 0.0, 49.289]], "sites_fractional": [["Ga", 0.9988, 0.4977, 0.5695], ["Ga", 0.162, 0.8321, 0.568], ["Ga", 0.0057, 0.0033, 0.5699], ["Ga", 0.1681, 0.3306, 0.5665], ["Ga", 0.3356, 0.6672, 0.5678], ["Ga", 0.3471, 0.1596, 0.5685], ["Ga", 0.5104, 0.5017, 0.5689], ["Ga", 0.6651, 0.8331, 0.5693], ["Ga", 0.4971, 0.9991, 0.5704], ["Ga", 0.6664, 0.3321, 0.571], ["Ga", 0.8368, 0.6724, 0.5683], ["Ga", 0.8353, 0.1692, 0.5711], ["N", 0.1665, 0.6651, 0.5566], ["N", 0.3309, 0.9897, 0.5545], ["N", 0.1771, 0.1663, 0.5571], ["N", 0.3389, 0.4994, 0.5567], ["N", 0.5008, 0.8341, 0.5563], ["N", 0.5036, 0.3335, 0.5559], ["N", 0.6702, 0.6717, 0.5553], ["N", 0.8353, 0.0009, 0.5581], ["N", 0.6667, 0.164, 0.5571], ["N", 0.8363, 0.5043, 0.5566], ["N", 0.9995, 0.8376, 0.5549], ["N", 0.0013, 0.3328, 0.5555], ["Ga", 0.1661, 0.6664, 0.5167], ["Ga", 0.3334, 0.9984, 0.5159], ["Ga", 0.1684, 0.1658, 0.5167], ["Ga", 0.3349, 0.5002, 0.5166], ["Ga", 0.5005, 0.8344, 0.5166], ["Ga", 0.5011, 0.3335, 0.5166], ["Ga", 0.6675, 0.6677, 0.5163], ["Ga", 0.8336, 0.0004, 0.5175], ["Ga", 0.6667, 0.1664, 0.5175], ["Ga", 0.8337, 0.5006, 0.517], ["Ga", 0.9998, 0.834, 0.5161], ["Ga", 0.9989, 0.3331, 0.5164], ["N", 0.0, 0.5, 0.5036], ["N", 0.1667, 0.8333, 0.5036], ["N", 0.0, 0.0, 0.5036], ["N", 0.1667, 0.3333, 0.5036], ["N", 0.3333, 0.6667, 0.5036], ["N", 0.3333, 0.1667, 0.5036], ["N", 0.5, 0.5, 0.5036], ["N", 0.6667, 0.8333, 0.5036], ["N", 0.5, 0.0, 0.5036], ["N", 0.6667, 0.3333, 0.5036], ["N", 0.8333, 0.6667, 0.5036], ["N", 0.8333, 0.1667, 0.5036], ["Ga", 0.0, 0.5, 0.4639], ["Ga", 0.1667, 0.8333, 0.4639], ["Ga", 0.0, 0.0, 0.4639], ["Ga", 0.1667, 0.3333, 0.4639], ["Ga", 0.3333, 0.6667, 0.4639], ["Ga", 0.3333, 0.1667, 0.4639], ["Ga", 0.5, 0.5, 0.4639], ["Ga", 0.6667, 0.8333, 0.4639], ["Ga", 0.5, 0.0, 0.4639], ["Ga", 0.6667, 0.3333, 0.4639], ["Ga", 0.8333, 0.6667, 0.4639], ["Ga", 0.8333, 0.1667, 0.4639], ["N", 0.1667, 0.6667, 0.4509], ["N", 0.3333, 1.0, 0.4509], ["N", 0.1667, 0.1667, 0.4509], ["N", 0.3333, 0.5, 0.4509], ["N", 0.5, 0.8333, 0.4509], ["N", 0.5, 0.3333, 0.4509], ["N", 0.6667, 0.6667, 0.4509], ["N", 0.8333, 1.0, 0.4509], ["N", 0.6667, 0.1667, 0.4509], ["N", 0.8333, 0.5, 0.4509], ["N", 0.0, 0.8333, 0.4509], ["N", 1.0, 0.3333, 0.4509], ["Ga", 0.1667, 0.6667, 0.4112], ["Ga", 0.3333, 1.0, 0.4112], ["Ga", 0.1667, 0.1667, 0.4112], ["Ga", 0.3333, 0.5, 0.4112], ["Ga", 0.5, 0.8333, 0.4112], ["Ga", 0.5, 0.3333, 0.4112], ["Ga", 0.6667, 0.6667, 0.4112], ["Ga", 0.8333, 1.0, 0.4112], ["Ga", 0.6667, 0.1667, 0.4112], ["Ga", 0.8333, 0.5, 0.4112], ["Ga", 0.0, 0.8333, 0.4112], ["Ga", 1.0, 0.3333, 0.4112], ["N", 0.0, 0.5, 0.3982], ["N", 0.1667, 0.8333, 0.3982], ["N", 0.0, 0.0, 0.3982], ["N", 0.1667, 0.3333, 0.3982], ["N", 0.3333, 0.6667, 0.3982], ["N", 0.3333, 0.1667, 0.3982], ["N", 0.5, 0.5, 0.3982], ["N", 0.6667, 0.8333, 0.3982], ["N", 0.5, 0.0, 0.3982], ["N", 0.6667, 0.3333, 0.3982], ["N", 0.8333, 0.6667, 0.3982], ["N", 0.8333, 0.1667, 0.3982], ["Ga", 0.0, 0.5, 0.3585], ["Ga", 0.1667, 0.8333, 0.3585], ["Ga", 0.0, 0.0, 0.3585], ["Ga", 0.1667, 0.3333, 0.3585], ["Ga", 0.3333, 0.6667, 0.3585], ["Ga", 0.3333, 0.1667, 0.3585], ["Ga", 0.5, 0.5, 0.3585], ["Ga", 0.6667, 0.8333, 0.3585], ["Ga", 0.5, 0.0, 0.3585], ["Ga", 0.6667, 0.3333, 0.3585], ["Ga", 0.8333, 0.6667, 0.3585], ["Ga", 0.8333, 0.1667, 0.3585], ["N", 0.1667, 0.6667, 0.3455], ["N", 0.3333, 1.0, 0.3455], ["N", 0.1667, 0.1667, 0.3455], ["N", 0.3333, 0.5, 0.3455], ["N", 0.5, 0.8333, 0.3455], ["N", 0.5, 0.3333, 0.3455], ["N", 0.6667, 0.6667, 0.3455], ["N", 0.8333, 1.0, 0.3455], ["N", 0.6667, 0.1667, 0.3455], ["N", 0.8333, 0.5, 0.3455], ["N", 0.0, 0.8333, 0.3455], ["N", 1.0, 0.3333, 0.3455], ["H", 0.3333, 1.0, 0.3248], ["H", 0.1667, 0.1667, 0.3248], ["H", 0.3333, 0.5, 0.3248], ["H", 0.5, 0.8333, 0.3248], ["H", 0.6667, 0.6667, 0.3248], ["H", 0.6667, 0.1667, 0.3248], ["H", 0.8333, 0.5, 0.3248], ["H", 0.0, 0.8333, 0.3248], ["H", 1.0, 0.3333, 0.3248], ["Ga", 0.0016, 0.5061, 0.9983], ["Ga", 0.1664, 0.8448, 0.0022], ["Ga", 0.9982, 0.0097, 0.9963], ["Ga", 0.1589, 0.3221, 0.0015], ["Ga", 0.3298, 0.67, 0.0007], ["Ga", 0.3369, 0.1728, 0.0018], ["Ga", 0.4973, 0.502, 0.0003], ["Ga", 0.6664, 0.8352, 0.0024], ["Ga", 0.5065, 0.0005, 0.9999], ["Ga", 0.6607, 0.3261, 0.9989], ["Ga", 0.8315, 0.6641, 0.0017], ["Ga", 0.8418, 0.1817, 0.9972], ["N", 0.166, 0.6746, 0.0132], ["N", 0.341, 0.0046, 0.0126], ["N", 0.1657, 0.1618, 0.0154], ["N", 0.3253, 0.499, 0.0121], ["N", 0.4984, 0.8321, 0.0134], ["N", 0.5017, 0.3395, 0.0137], ["N", 0.6644, 0.6679, 0.0141], ["N", 0.8324, 0.0081, 0.0114], ["N", 0.6693, 0.1655, 0.013], ["N", 0.83, 0.4943, 0.012], ["N", 0.9972, 0.8379, 0.0129], ["N", 0.0033, 0.3433, 0.0132], ["Ga", 0.1659, 0.6669, 0.0527], ["Ga", 0.335, 0.001, 0.0527], ["Ga", 0.1657, 0.1652, 0.0535], ["Ga", 0.3318, 0.4993, 0.0523], ["Ga", 0.4998, 0.8335, 0.0531], ["Ga", 0.5007, 0.3344, 0.0528], ["Ga", 0.6661, 0.6663, 0.0531], ["Ga", 0.835, 0.0027, 0.0517], ["Ga", 0.6679, 0.1667, 0.0522], ["Ga", 0.8328, 0.4981, 0.052], ["Ga", 0.9994, 0.835, 0.0524], ["Ga", 0.9998, 0.3345, 0.0524], ["N", 0.0, 0.5, 0.0657], ["N", 0.1667, 0.8333, 0.0657], ["N", 0.0, 0.0, 0.0657], ["N", 0.1667, 0.3333, 0.0657], ["N", 0.3333, 0.6667, 0.0657], ["N", 0.3333, 0.1667, 0.0657], ["N", 0.5, 0.5, 0.0657], ["N", 0.6667, 0.8333, 0.0657], ["N", 0.5, 0.0, 0.0657], ["N", 0.6667, 0.3333, 0.0657], ["N", 0.8333, 0.6667, 0.0657], ["N", 0.8333, 0.1667, 0.0657], ["Ga", 0.0, 0.5, 0.1054], ["Ga", 0.1667, 0.8333, 0.1054], ["Ga", 0.0, 0.0, 0.1054], ["Ga", 0.1667, 0.3333, 0.1054], ["Ga", 0.3333, 0.6667, 0.1054], ["Ga", 0.3333, 0.1667, 0.1054], ["Ga", 0.5, 0.5, 0.1054], ["Ga", 0.6667, 0.8333, 0.1054], ["Ga", 0.5, 0.0, 0.1054], ["Ga", 0.6667, 0.3333, 0.1054], ["Ga", 0.8333, 0.6667, 0.1054], ["Ga", 0.8333, 0.1667, 0.1054], ["N", 0.1667, 0.6667, 0.1184], ["N", 0.3333, 1.0, 0.1184], ["N", 0.1667, 0.1667, 0.1184], ["N", 0.3333, 0.5, 0.1184], ["N", 0.5, 0.8333, 0.1184], ["N", 0.5, 0.3333, 0.1184], ["N", 0.6667, 0.6667, 0.1184], ["N", 0.8333, 1.0, 0.1184], ["N", 0.6667, 0.1667, 0.1184], ["N", 0.8333, 0.5, 0.1184], ["N", 0.0, 0.8333, 0.1184], ["N", 1.0, 0.3333, 0.1184], ["Ga", 0.1667, 0.6667, 0.1581], ["Ga", 0.3333, 1.0, 0.1581], ["Ga", 0.1667, 0.1667, 0.1581], ["Ga", 0.3333, 0.5, 0.1581], ["Ga", 0.5, 0.8333, 0.1581], ["Ga", 0.5, 0.3333, 0.1581], ["Ga", 0.6667, 0.6667, 0.1581], ["Ga", 0.8333, 1.0, 0.1581], ["Ga", 0.6667, 0.1667, 0.1581], ["Ga", 0.8333, 0.5, 0.1581], ["Ga", 0.0, 0.8333, 0.1581], ["Ga", 1.0, 0.3333, 0.1581], ["N", 0.0, 0.5, 0.1711], ["N", 0.1667, 0.8333, 0.1711], ["N", 0.0, 0.0, 0.1711], ["N", 0.1667, 0.3333, 0.1711], ["N", 0.3333, 0.6667, 0.1711], ["N", 0.3333, 0.1667, 0.1711], ["N", 0.5, 0.5, 0.1711], ["N", 0.6667, 0.8333, 0.1711], ["N", 0.5, 0.0, 0.1711], ["N", 0.6667, 0.3333, 0.1711], ["N", 0.8333, 0.6667, 0.1711], ["N", 0.8333, 0.1667, 0.1711], ["Ga", 0.0, 0.5, 0.2108], ["Ga", 0.1667, 0.8333, 0.2108], ["Ga", 0.0, 0.0, 0.2108], ["Ga", 0.1667, 0.3333, 0.2108], ["Ga", 0.3333, 0.6667, 0.2108], ["Ga", 0.3333, 0.1667, 0.2108], ["Ga", 0.5, 0.5, 0.2108], ["Ga", 0.6667, 0.8333, 0.2108], ["Ga", 0.5, 0.0, 0.2108], ["Ga", 0.6667, 0.3333, 0.2108], ["Ga", 0.8333, 0.6667, 0.2108], ["Ga", 0.8333, 0.1667, 0.2108], ["N", 0.1667, 0.6667, 0.2238], ["N", 0.3333, 1.0, 0.2238], ["N", 0.1667, 0.1667, 0.2238], ["N", 0.3333, 0.5, 0.2238], ["N", 0.5, 0.8333, 0.2238], ["N", 0.5, 0.3333, 0.2238], ["N", 0.6667, 0.6667, 0.2238], ["N", 0.8333, 1.0, 0.2238], ["N", 0.6667, 0.1667, 0.2238], ["N", 0.8333, 0.5, 0.2238], ["N", 0.0, 0.8333, 0.2238], ["N", 1.0, 0.3333, 0.2238], ["H", 0.3333, 1.0, 0.2445], ["H", 0.1667, 0.1667, 0.2445], ["H", 0.3333, 0.5, 0.2445], ["H", 0.5, 0.8333, 0.2445], ["H", 0.6667, 0.6667, 0.2445], ["H", 0.6667, 0.1667, 0.2445], ["H", 0.8333, 0.5, 0.2445], ["H", 0.0, 0.8333, 0.2445], ["H", 1.0, 0.3333, 0.2445], ["O", 0.9003, 0.1503, 0.8161], ["Ge", 0.478, 0.7753, 0.633], ["Ge", 0.1033, 0.1817, 0.6289], ["O", 0.7312, 0.367, 0.6054], ["Ge", 0.4751, 0.0636, 0.6267], ["Ge", 0.3991, 0.4928, 0.9336], ["O", 0.282, 0.2653, 0.6403], ["O", 0.5039, 0.5341, 0.7747], ["O", 0.1492, 0.3314, 0.6048], ["Ge", 0.1791, 0.714, 0.949], ["Ti", 0.2301, 0.0968, 0.8563], ["O", 0.9096, 0.2373, 0.7034], ["O", 0.943, 0.1716, 0.9207], ["O", 0.0891, 0.5738, 0.6844], ["O", 0.9358, 0.7013, 0.8921], ["O", 0.0453, 0.6382, 0.8099], ["O", 0.3645, 0.4212, 0.6888], ["O", 0.6193, 0.7837, 0.6073], ["O", 0.194, 0.9318, 0.8724], ["Ge", 0.4521, 0.6744, 0.8424], ["Ge", 0.8595, 0.2675, 0.9293], ["O", 0.2518, 0.6754, 0.7702], ["Ge", 0.2326, 0.9887, 0.6721], ["Ge", 0.67, 0.664, 0.6217], ["O", 0.8003, 0.6425, 0.9654], ["O", 0.6435, 0.6801, 0.7025], ["O", 0.2182, 0.8583, 0.6938], ["O", 0.1162, 0.4235, 0.8006], ["O", 0.5002, 0.3909, 0.8236], ["O", 0.3257, 0.9839, 0.6448], ["Ti", 0.7907, 0.2909, 0.629], ["O", 0.8693, 0.6314, 0.6945], ["O", 0.3701, 0.256, 0.87], ["O", 0.6311, 0.9263, 0.914], ["Ge", 0.6791, 0.9114, 0.8804], ["O", 0.0239, 0.4967, 0.6073], ["Ge", 0.3013, 0.2597, 0.7049], ["O", 0.0419, 0.5652, 0.962], ["O", 0.1404, 0.0797, 0.9218], ["O", 0.4762, 0.4324, 0.911], ["Ge", 0.1694, 0.4971, 0.6191], ["O", 0.0786, 0.9612, 0.6546], ["O", 0.5931, 0.3841, 0.7042], ["O", 0.9392, 0.936, 0.9607], ["Ge", 0.9437, 0.572, 0.6706], ["O", 0.6569, 0.5422, 0.87], ["O", 0.7694, 0.5864, 0.8044], ["Ge", 0.1809, 0.6047, 0.8021], ["O", 0.5402, 0.9815, 0.9603], ["O", 0.7142, 0.5297, 0.745], ["O", 0.0229, 0.4874, 0.7374], ["O", 0.1984, 0.4592, 0.6516], ["O", 0.0543, 0.2012, 0.9723], ["O", 0.8333, 0.3625, 0.7955], ["O", 0.7895, 0.0817, 0.8688], ["Ge", 0.2518, 0.7229, 0.6855], ["Ge", 0.2469, 0.0405, 0.9425], ["O", 0.6512, 0.8107, 0.9636], ["Ge", 0.0951, 0.1994, 0.9376], ["O", 0.6063, 0.8636, 0.6597], ["O", 0.8464, 0.1897, 0.6076], ["O", 0.5216, 0.8253, 0.8623], ["Ge", 0.3454, 0.4365, 0.6545], ["Ge", 0.2059, 0.575, 0.7406], ["O", 0.1805, 0.8712, 0.9623], ["O", 0.1183, 0.1613, 0.7066], ["O", 0.7838, 0.8382, 0.8708], ["Ge", 0.8987, 0.3076, 0.7344], ["O", 0.3372, 0.7279, 0.963], ["O", 0.2026, 0.7684, 0.9158], ["O", 0.3838, 0.3002, 0.7369], ["Ge", 0.9471, 0.16, 0.8504], ["O", 0.9342, 0.4169, 0.9087], ["Ge", 0.3468, 0.3946, 0.7624], ["O", 0.73, 0.2816, 0.737], ["Ge", 0.0179, 0.832, 0.6266], ["Ge", 0.8678, 0.5099, 0.815], ["O", 0.4857, 0.597, 0.643], ["Ge", 0.5241, 0.8182, 0.9409], ["Ge", 0.5565, 0.1341, 0.9419], ["O", 0.4597, 0.1424, 0.5967], ["O", 0.5638, 0.2448, 0.9673], ["Ti", 0.6062, 0.341, 0.7419], ["O", 0.478, 0.5129, 0.9643], ["O", 0.4838, 0.9218, 0.6103], ["O", 0.6852, 0.1949, 0.9176], ["O", 0.5192, 0.2623, 0.7765], ["O", 0.8543, 0.4037, 0.6589], ["O", 0.1196, 0.6315, 0.8685], ["O", 0.0307, 0.0346, 0.6078], ["Ge", 0.4014, 0.2425, 0.8022], ["O", 0.3319, 0.742, 0.654], ["O", 0.5836, 0.5094, 0.6033], ["Ge", 0.7098, 0.8099, 0.6771], ["O", 0.3168, 0.6864, 0.7151], ["O", 0.3875, 0.5215, 0.8622], ["O", 0.3936, 0.0614, 0.9252], ["O", 0.2439, 0.4384, 0.7434], ["O", 0.7255, 0.7245, 0.9189], ["O", 0.0091, 0.6903, 0.6438], ["Ge", 0.7769, 0.6946, 0.8872], ["Ge", 0.4733, 0.4367, 0.8755], ["O", 0.7679, 0.7355, 0.6516], ["O", 0.0268, 0.336, 0.86], ["O", 0.3069, 0.0991, 0.8231], ["O", 0.5874, 0.6857, 0.8217], ["O", 0.0705, 0.1059, 0.854], ["O", 0.2175, 0.378, 0.9323], ["O", 0.2685, 0.2689, 0.7877], ["O", 0.4342, 0.6599, 0.9223], ["O", 0.3276, 0.6399, 0.6061], ["O", 0.1492, 0.8686, 0.6033], ["Ge", 0.1144, 0.7657, 0.8857], ["O", 0.625, 0.1581, 0.6447], ["Ge", 0.7053, 0.5638, 0.7096], ["Ge", 0.967, 0.1311, 0.6894], ["Ge", 0.9434, 0.2891, 0.7942], ["O", 0.3201, 0.6813, 0.8245], ["O", 0.9904, 0.1728, 0.6544], ["O", 0.9263, 0.2212, 0.7616], ["Ti", 0.974, 0.4543, 0.8727], ["Ge", 0.5957, 0.5496, 0.8056], ["O", 0.3408, 0.144, 0.689], ["Ge", 0.7945, 0.7803, 0.9509], ["O", 0.8515, 0.7385, 0.6051], ["O", 0.8442, 0.9549, 0.6933], ["O", 0.2824, 0.1644, 0.9667], ["O", 0.8465, 0.4541, 0.8489], ["O", 0.8384, 0.2691, 0.9647]]}, "structure_after_r2scan": {"lattice_angstrom": [[9.567, 5.524, 0.0], [-9.567, 5.524, 0.0], [0.0, 0.0, 49.289]], "sites_fractional": [["Ga", 0.9973, 0.4972, 0.5693], ["Ga", 0.1601, 0.8318, 0.5681], ["Ga", 0.0027, 0.002, 0.5699], ["Ga", 0.1661, 0.3302, 0.5666], ["Ga", 0.3338, 0.667, 0.568], ["Ga", 0.3444, 0.1587, 0.5685], ["Ga", 0.5072, 0.5001, 0.5689], ["Ga", 0.6625, 0.8315, 0.5694], ["Ga", 0.4948, 0.9986, 0.5707], ["Ga", 0.6638, 0.3312, 0.5706], ["Ga", 0.8343, 0.6714, 0.5682], ["Ga", 0.8325, 0.1684, 0.5712], ["N", 0.1653, 0.6652, 0.5566], ["N", 0.3292, 0.9893, 0.5545], ["N", 0.1744, 0.1655, 0.5572], ["N", 0.3366, 0.4992, 0.5567], ["N", 0.499, 0.8337, 0.5564], ["N", 0.5008, 0.3323, 0.5558], ["N", 0.6675, 0.6701, 0.5553], ["N", 0.8325, 0.9998, 0.5581], ["N", 0.6643, 0.1631, 0.5569], ["N", 0.8348, 0.5038, 0.5566], ["N", 0.9974, 0.8368, 0.5549], ["N", 0.9993, 0.3318, 0.5555], ["Ga", 0.166, 0.6665, 0.5167], ["Ga", 0.3333, 0.9983, 0.5159], ["Ga", 0.1682, 0.1658, 0.5168], ["Ga", 0.3347, 0.5001, 0.5165], ["Ga", 0.5004, 0.8344, 0.5167], ["Ga", 0.5009, 0.3334, 0.5165], ["Ga", 0.6674, 0.6677, 0.5163], ["Ga", 0.8333, 0.0003, 0.5175], ["Ga", 0.6664, 0.1662, 0.5174], ["Ga", 0.8336, 0.5006, 0.517], ["Ga", 0.9996, 0.8339, 0.5161], ["Ga", 0.9988, 0.333, 0.5164], ["N", 0.0, 0.5, 0.5036], ["N", 0.1667, 0.8333, 0.5036], ["N", 0.0, 0.0, 0.5036], ["N", 0.1667, 0.3333, 0.5036], ["N", 0.3333, 0.6667, 0.5036], ["N", 0.3333, 0.1667, 0.5036], ["N", 0.5, 0.5, 0.5036], ["N", 0.6667, 0.8333, 0.5036], ["N", 0.5, 0.0, 0.5036], ["N", 0.6667, 0.3333, 0.5036], ["N", 0.8333, 0.6667, 0.5036], ["N", 0.8333, 0.1667, 0.5036], ["Ga", 0.0, 0.5, 0.4639], ["Ga", 0.1667, 0.8333, 0.4639], ["Ga", 0.0, 0.0, 0.4639], ["Ga", 0.1667, 0.3333, 0.4639], ["Ga", 0.3333, 0.6667, 0.4639], ["Ga", 0.3333, 0.1667, 0.4639], ["Ga", 0.5, 0.5, 0.4639], ["Ga", 0.6667, 0.8333, 0.4639], ["Ga", 0.5, 0.0, 0.4639], ["Ga", 0.6667, 0.3333, 0.4639], ["Ga", 0.8333, 0.6667, 0.4639], ["Ga", 0.8333, 0.1667, 0.4639], ["N", 0.1667, 0.6667, 0.4509], ["N", 0.3333, 1.0, 0.4509], ["N", 0.1667, 0.1667, 0.4509], ["N", 0.3333, 0.5, 0.4509], ["N", 0.5, 0.8333, 0.4509], ["N", 0.5, 0.3333, 0.4509], ["N", 0.6667, 0.6667, 0.4509], ["N", 0.8333, 1.0, 0.4509], ["N", 0.6667, 0.1667, 0.4509], ["N", 0.8333, 0.5, 0.4509], ["N", 0.0, 0.8333, 0.4509], ["N", 1.0, 0.3333, 0.4509], ["Ga", 0.1667, 0.6667, 0.4112], ["Ga", 0.3333, 1.0, 0.4112], ["Ga", 0.1667, 0.1667, 0.4112], ["Ga", 0.3333, 0.5, 0.4112], ["Ga", 0.5, 0.8333, 0.4112], ["Ga", 0.5, 0.3333, 0.4112], ["Ga", 0.6667, 0.6667, 0.4112], ["Ga", 0.8333, 1.0, 0.4112], ["Ga", 0.6667, 0.1667, 0.4112], ["Ga", 0.8333, 0.5, 0.4112], ["Ga", 0.0, 0.8333, 0.4112], ["Ga", 1.0, 0.3333, 0.4112], ["N", 0.0, 0.5, 0.3982], ["N", 0.1667, 0.8333, 0.3982], ["N", 0.0, 0.0, 0.3982], ["N", 0.1667, 0.3333, 0.3982], ["N", 0.3333, 0.6667, 0.3982], ["N", 0.3333, 0.1667, 0.3982], ["N", 0.5, 0.5, 0.3982], ["N", 0.6667, 0.8333, 0.3982], ["N", 0.5, 0.0, 0.3982], ["N", 0.6667, 0.3333, 0.3982], ["N", 0.8333, 0.6667, 0.3982], ["N", 0.8333, 0.1667, 0.3982], ["Ga", 0.0, 0.5, 0.3585], ["Ga", 0.1667, 0.8333, 0.3585], ["Ga", 0.0, 0.0, 0.3585], ["Ga", 0.1667, 0.3333, 0.3585], ["Ga", 0.3333, 0.6667, 0.3585], ["Ga", 0.3333, 0.1667, 0.3585], ["Ga", 0.5, 0.5, 0.3585], ["Ga", 0.6667, 0.8333, 0.3585], ["Ga", 0.5, 0.0, 0.3585], ["Ga", 0.6667, 0.3333, 0.3585], ["Ga", 0.8333, 0.6667, 0.3585], ["Ga", 0.8333, 0.1667, 0.3585], ["N", 0.1667, 0.6667, 0.3455], ["N", 0.3333, 1.0, 0.3455], ["N", 0.1667, 0.1667, 0.3455], ["N", 0.3333, 0.5, 0.3455], ["N", 0.5, 0.8333, 0.3455], ["N", 0.5, 0.3333, 0.3455], ["N", 0.6667, 0.6667, 0.3455], ["N", 0.8333, 1.0, 0.3455], ["N", 0.6667, 0.1667, 0.3455], ["N", 0.8333, 0.5, 0.3455], ["N", 0.0, 0.8333, 0.3455], ["N", 1.0, 0.3333, 0.3455], ["H", 0.3333, 1.0, 0.3248], ["H", 0.1667, 0.1667, 0.3248], ["H", 0.3333, 0.5, 0.3248], ["H", 0.5, 0.8333, 0.3248], ["H", 0.6667, 0.6667, 0.3248], ["H", 0.6667, 0.1667, 0.3248], ["H", 0.8333, 0.5, 0.3248], ["H", 0.0, 0.8333, 0.3248], ["H", 1.0, 0.3333, 0.3248], ["Ga", 0.0021, 0.5044, 0.9983], ["Ga", 0.1668, 0.8437, 0.0021], ["Ga", 0.9975, 0.008, 0.9965], ["Ga", 0.1587, 0.3204, 0.0016], ["Ga", 0.3301, 0.6687, 0.0007], ["Ga", 0.3365, 0.1712, 0.002], ["Ga", 0.4973, 0.5007, 0.0003], ["Ga", 0.6666, 0.8338, 0.0023], ["Ga", 0.5072, 0.9996, 0.9996], ["Ga", 0.6604, 0.3244, 0.9987], ["Ga", 0.8317, 0.6623, 0.002], ["Ga", 0.8419, 0.1804, 0.9974], ["N", 0.1666, 0.6739, 0.013], ["N", 0.3416, 0.0034, 0.0125], ["N", 0.1654, 0.1601, 0.0154], ["N", 0.3253, 0.4978, 0.012], ["N", 0.4988, 0.8314, 0.0133], ["N", 0.5018, 0.3382, 0.0136], ["N", 0.6646, 0.6667, 0.0141], ["N", 0.8321, 0.0068, 0.0115], ["N", 0.6692, 0.1644, 0.013], ["N", 0.8303, 0.4924, 0.0119], ["N", 0.9978, 0.8367, 0.0128], ["N", 0.0034, 0.3417, 0.0133], ["Ga", 0.1659, 0.6669, 0.0526], ["Ga", 0.3352, 0.001, 0.0527], ["Ga", 0.1657, 0.1651, 0.0535], ["Ga", 0.3317, 0.4991, 0.0523], ["Ga", 0.4998, 0.8335, 0.053], ["Ga", 0.5007, 0.3343, 0.0527], ["Ga", 0.6661, 0.6663, 0.0531], ["Ga", 0.8349, 0.0027, 0.0517], ["Ga", 0.6678, 0.1666, 0.0522], ["Ga", 0.8328, 0.498, 0.052], ["Ga", 0.9995, 0.835, 0.0524], ["Ga", 0.9999, 0.3345, 0.0525], ["N", 0.0, 0.5, 0.0657], ["N", 0.1667, 0.8333, 0.0657], ["N", 0.0, 0.0, 0.0657], ["N", 0.1667, 0.3333, 0.0657], ["N", 0.3333, 0.6667, 0.0657], ["N", 0.3333, 0.1667, 0.0657], ["N", 0.5, 0.5, 0.0657], ["N", 0.6667, 0.8333, 0.0657], ["N", 0.5, 0.0, 0.0657], ["N", 0.6667, 0.3333, 0.0657], ["N", 0.8333, 0.6667, 0.0657], ["N", 0.8333, 0.1667, 0.0657], ["Ga", 0.0, 0.5, 0.1054], ["Ga", 0.1667, 0.8333, 0.1054], ["Ga", 0.0, 0.0, 0.1054], ["Ga", 0.1667, 0.3333, 0.1054], ["Ga", 0.3333, 0.6667, 0.1054], ["Ga", 0.3333, 0.1667, 0.1054], ["Ga", 0.5, 0.5, 0.1054], ["Ga", 0.6667, 0.8333, 0.1054], ["Ga", 0.5, 0.0, 0.1054], ["Ga", 0.6667, 0.3333, 0.1054], ["Ga", 0.8333, 0.6667, 0.1054], ["Ga", 0.8333, 0.1667, 0.1054], ["N", 0.1667, 0.6667, 0.1184], ["N", 0.3333, 1.0, 0.1184], ["N", 0.1667, 0.1667, 0.1184], ["N", 0.3333, 0.5, 0.1184], ["N", 0.5, 0.8333, 0.1184], ["N", 0.5, 0.3333, 0.1184], ["N", 0.6667, 0.6667, 0.1184], ["N", 0.8333, 1.0, 0.1184], ["N", 0.6667, 0.1667, 0.1184], ["N", 0.8333, 0.5, 0.1184], ["N", 0.0, 0.8333, 0.1184], ["N", 1.0, 0.3333, 0.1184], ["Ga", 0.1667, 0.6667, 0.1581], ["Ga", 0.3333, 1.0, 0.1581], ["Ga", 0.1667, 0.1667, 0.1581], ["Ga", 0.3333, 0.5, 0.1581], ["Ga", 0.5, 0.8333, 0.1581], ["Ga", 0.5, 0.3333, 0.1581], ["Ga", 0.6667, 0.6667, 0.1581], ["Ga", 0.8333, 1.0, 0.1581], ["Ga", 0.6667, 0.1667, 0.1581], ["Ga", 0.8333, 0.5, 0.1581], ["Ga", 0.0, 0.8333, 0.1581], ["Ga", 1.0, 0.3333, 0.1581], ["N", 0.0, 0.5, 0.1711], ["N", 0.1667, 0.8333, 0.1711], ["N", 0.0, 0.0, 0.1711], ["N", 0.1667, 0.3333, 0.1711], ["N", 0.3333, 0.6667, 0.1711], ["N", 0.3333, 0.1667, 0.1711], ["N", 0.5, 0.5, 0.1711], ["N", 0.6667, 0.8333, 0.1711], ["N", 0.5, 0.0, 0.1711], ["N", 0.6667, 0.3333, 0.1711], ["N", 0.8333, 0.6667, 0.1711], ["N", 0.8333, 0.1667, 0.1711], ["Ga", 0.0, 0.5, 0.2108], ["Ga", 0.1667, 0.8333, 0.2108], ["Ga", 0.0, 0.0, 0.2108], ["Ga", 0.1667, 0.3333, 0.2108], ["Ga", 0.3333, 0.6667, 0.2108], ["Ga", 0.3333, 0.1667, 0.2108], ["Ga", 0.5, 0.5, 0.2108], ["Ga", 0.6667, 0.8333, 0.2108], ["Ga", 0.5, 0.0, 0.2108], ["Ga", 0.6667, 0.3333, 0.2108], ["Ga", 0.8333, 0.6667, 0.2108], ["Ga", 0.8333, 0.1667, 0.2108], ["N", 0.1667, 0.6667, 0.2238], ["N", 0.3333, 1.0, 0.2238], ["N", 0.1667, 0.1667, 0.2238], ["N", 0.3333, 0.5, 0.2238], ["N", 0.5, 0.8333, 0.2238], ["N", 0.5, 0.3333, 0.2238], ["N", 0.6667, 0.6667, 0.2238], ["N", 0.8333, 1.0, 0.2238], ["N", 0.6667, 0.1667, 0.2238], ["N", 0.8333, 0.5, 0.2238], ["N", 0.0, 0.8333, 0.2238], ["N", 1.0, 0.3333, 0.2238], ["H", 0.3333, 1.0, 0.2445], ["H", 0.1667, 0.1667, 0.2445], ["H", 0.3333, 0.5, 0.2445], ["H", 0.5, 0.8333, 0.2445], ["H", 0.6667, 0.6667, 0.2445], ["H", 0.6667, 0.1667, 0.2445], ["H", 0.8333, 0.5, 0.2445], ["H", 0.0, 0.8333, 0.2445], ["H", 1.0, 0.3333, 0.2445], ["O", 0.9009, 0.1417, 0.8159], ["Ge", 0.4751, 0.7746, 0.6332], ["Ge", 0.0978, 0.1808, 0.6288], ["O", 0.7261, 0.3668, 0.6052], ["Ge", 0.4703, 0.0636, 0.627], ["Ge", 0.3983, 0.489, 0.9337], ["O", 0.2759, 0.2638, 0.6403], ["O", 0.5037, 0.5294, 0.7749], ["O", 0.1461, 0.3314, 0.6049], ["Ge", 0.1795, 0.7103, 0.9487], ["Ti", 0.23, 0.0883, 0.8556], ["O", 0.9041, 0.2334, 0.7034], ["O", 0.9429, 0.1685, 0.9208], ["O", 0.0828, 0.5722, 0.6841], ["O", 0.9347, 0.6928, 0.8919], ["O", 0.0439, 0.629, 0.8106], ["O", 0.3598, 0.4194, 0.6886], ["O", 0.6157, 0.7818, 0.6073], ["O", 0.1932, 0.9229, 0.8717], ["Ge", 0.4518, 0.6651, 0.8427], ["Ge", 0.8604, 0.2655, 0.9294], ["O", 0.2483, 0.6695, 0.7706], ["Ge", 0.2258, 0.9864, 0.6719], ["Ge", 0.6653, 0.6612, 0.6216], ["O", 0.8019, 0.6392, 0.9657], ["O", 0.638, 0.6774, 0.7024], ["O", 0.2111, 0.8555, 0.6936], ["O", 0.1154, 0.4149, 0.8003], ["O", 0.4996, 0.3831, 0.8231], ["O", 0.3202, 0.983, 0.6448], ["Ti", 0.7838, 0.2898, 0.6288], ["O", 0.8635, 0.6297, 0.6946], ["O", 0.3688, 0.2467, 0.8698], ["O", 0.6319, 0.922, 0.9138], ["Ge", 0.6786, 0.9041, 0.8803], ["O", 0.0204, 0.4952, 0.6072], ["Ge", 0.2965, 0.258, 0.7047], ["O", 0.0431, 0.5614, 0.9619], ["O", 0.1403, 0.0778, 0.9221], ["O", 0.4724, 0.4235, 0.9114], ["Ge", 0.1663, 0.4971, 0.6193], ["O", 0.0732, 0.9609, 0.6542], ["O", 0.5883, 0.3809, 0.7036], ["O", 0.9381, 0.9321, 0.9608], ["Ge", 0.938, 0.5719, 0.6704], ["O", 0.655, 0.5322, 0.8705], ["O", 0.7693, 0.5782, 0.8046], ["Ge", 0.1795, 0.596, 0.8025], ["O", 0.5399, 0.9785, 0.9599], ["O", 0.7079, 0.5256, 0.7447], ["O", 0.0185, 0.4812, 0.7383], ["O", 0.1938, 0.4594, 0.6518], ["O", 0.0541, 0.1993, 0.9725], ["O", 0.8318, 0.3531, 0.7957], ["O", 0.7898, 0.0738, 0.8684], ["Ge", 0.2462, 0.7207, 0.6856], ["Ge", 0.2478, 0.038, 0.9424], ["O", 0.6506, 0.8067, 0.9635], ["Ge", 0.0948, 0.1973, 0.9379], ["O", 0.6039, 0.8624, 0.6597], ["O", 0.8388, 0.187, 0.6077], ["O", 0.5212, 0.8168, 0.8623], ["Ge", 0.3403, 0.4356, 0.6544], ["Ge", 0.2018, 0.5708, 0.7409], ["O", 0.182, 0.8684, 0.962], ["O", 0.1137, 0.1601, 0.7065], ["O", 0.7813, 0.8284, 0.8709], ["Ge", 0.8946, 0.3018, 0.7347], ["O", 0.3376, 0.7246, 0.9627], ["O", 0.2015, 0.7623, 0.9153], ["O", 0.3794, 0.2967, 0.7366], ["Ge", 0.9476, 0.1521, 0.8502], ["O", 0.9371, 0.4149, 0.9089], ["Ge", 0.3457, 0.3918, 0.7624], ["O", 0.7265, 0.2769, 0.7368], ["Ge", 0.0129, 0.8315, 0.6264], ["Ge", 0.8662, 0.5002, 0.8151], ["O", 0.4819, 0.5956, 0.6429], ["Ge", 0.5243, 0.8147, 0.9407], ["Ge", 0.5576, 0.1321, 0.9417], ["O", 0.456, 0.1412, 0.5969], ["O", 0.564, 0.2418, 0.967], ["Ti", 0.6026, 0.337, 0.7412], ["O", 0.4774, 0.5092, 0.9643], ["O", 0.4822, 0.9227, 0.6109], ["O", 0.6868, 0.194, 0.9174], ["O", 0.5178, 0.2581, 0.7759], ["O", 0.8468, 0.404, 0.6586], ["O", 0.1196, 0.6236, 0.8679], ["O", 0.0251, 0.033, 0.6079], ["Ge", 0.3997, 0.2357, 0.8016], ["O", 0.3292, 0.7409, 0.6544], ["O", 0.5776, 0.5063, 0.6034], ["Ge", 0.7065, 0.8073, 0.6769], ["O", 0.3103, 0.6847, 0.7154], ["O", 0.3866, 0.5124, 0.8625], ["O", 0.3946, 0.0598, 0.925], ["O", 0.2426, 0.436, 0.7435], ["O", 0.7245, 0.7168, 0.9192], ["O", 0.0039, 0.6904, 0.6438], ["Ge", 0.7749, 0.6855, 0.8875], ["Ge", 0.4715, 0.4269, 0.8759], ["O", 0.7633, 0.7314, 0.6516], ["O", 0.0264, 0.3281, 0.8599], ["O", 0.3054, 0.0909, 0.8223], ["O", 0.588, 0.6776, 0.8222], ["O", 0.0707, 0.0977, 0.8537], ["O", 0.2164, 0.376, 0.9325], ["O", 0.2683, 0.266, 0.7877], ["O", 0.4356, 0.6564, 0.9221], ["O", 0.3251, 0.6397, 0.6063], ["O", 0.1452, 0.8671, 0.6034], ["Ge", 0.1131, 0.757, 0.8851], ["O", 0.6194, 0.1594, 0.6451], ["Ge", 0.6989, 0.5604, 0.7093], ["Ge", 0.9626, 0.1288, 0.6892], ["Ge", 0.9423, 0.2803, 0.7941], ["O", 0.3192, 0.6714, 0.8249], ["O", 0.9856, 0.1726, 0.6543], ["O", 0.9219, 0.2126, 0.7613], ["Ti", 0.9738, 0.4468, 0.8727], ["Ge", 0.596, 0.5427, 0.8055], ["O", 0.3343, 0.1407, 0.6891], ["Ge", 0.7939, 0.7755, 0.951], ["O", 0.8465, 0.7365, 0.605], ["O", 0.8417, 0.952, 0.6931], ["O", 0.282, 0.1606, 0.9668], ["O", 0.8445, 0.4446, 0.849], ["O", 0.8387, 0.2669, 0.9647]]}, "definitions": "The barrier for holes is the channel's valence edge less the insulator's, and that for electrons is the insulator's conduction edge less the channel's. By our own rule, the glass's valence edge passes over one filled level for every 20 anions, which in oxides usually puts it 0.2 to 0.7 eV under the highest, and with nitrogen can put it further. Its conduction edge passes over up to as many empty levels that are spread over fewer than ten atoms.", "run_times": ["r²SCAN and HSE06 on the channel's crystal (4 atoms): 11 s on 16 vCPUs (Intel Xeon).", "melt, quench and vibrations of the glass with PET-MAD, 6 runs (114 atoms): 1,868 to 2,656 s each on 4 vCPUs (AMD EPYC).", "r²SCAN relaxation of the glass in the DFT code, 6 runs (114 atoms): 169 to 753 s each on 16 vCPUs (AMD EPYC).", "levels of the glass in the DFT code, once with HSE06 and twice with dielectric-dependent PBE0, 6 runs (114 atoms): 479 to 889 s each on 16 vCPUs (AMD EPYC, Intel Xeon).", "melt and quench of the insulator on the channel with PET-MAD, 10 runs (297 atoms): 1,477 to 2,545 s each on 16 vCPUs (AMD EPYC).", "r²SCAN relaxation of the stack in the DFT code, 10 runs (387 atoms): 447 to 1,487 s each on 16 vCPUs (Intel Xeon)."]}